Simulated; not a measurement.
{"material": "amorphous Ti₅₀Al₃₀Hf₂₀ oxide", "nominal_atomic_percent": {"Al": 10.53, "Hf": 7.02, "O": 64.91, "Ti": 17.54}, "how_its_cells_were_made": "The learned potential PET-MAD-S 1.6 cooled 6 melts of about 98 atoms (starting temperature 3400 to 3800 K) at 74 to 84 K/ps, with its pressure corrected to DFT's, to 45% of their starting temperature, and then to 300 K in a few ps. VASP, in r²SCAN+rVV10 without spin, then relaxed each glass's atoms and volume at 0 K. Springs kept the hot anions from pairing. So fast a quench leaves more disorder than a real glass has, and the composition may really crystallise or unmix.", "cell": "Number 2 of 6. One cell's values scatter about the glass's.", "atoms_in_the_cell": {"Al": 10, "Hf": 7, "O": 63, "Ti": 17}, "structure": {"method": "A learned potential's quench, last relaxed in r²SCAN+rVV10 by our DFT code.", "cubic_cell_side_angstrom": 10.336, "positions_angstrom": {"Al": [[7.47, 6.69, 0.74], [2.45, 1.34, 8.86], [2.32, 4.15, 0.28], [5.83, 3.08, 3.26], [2.62, 3.75, 3.19], [8.9, 2.19, 6.46], [0.69, 1.66, 0.61], [4.57, 6.28, 0.54], [2.1, 10.21, 2.93], [6.45, 4.21, 0.52]], "Hf": [[2.35, 6.97, 2.55], [6.92, 6.34, 3.65], [1.34, 8.42, 5.62], [0.88, 4.17, 7.96], [9.88, 4.73, 1.33], [5.73, 7.08, 8.0], [9.72, 8.24, 2.08]], "O": [[9.04, 10.08, 1.17], [6.24, 9.13, 8.88], [4.85, 5.3, 7.47], [5.72, 6.53, 5.47], [4.22, 3.39, 2.87], [10.25, 2.17, 5.36], [4.51, 8.38, 6.97], [0.53, 6.44, 1.73], [3.55, 0.91, 5.82], [10.0, 8.09, 6.81], [9.51, 2.5, 1.1], [6.71, 8.39, 1.08], [8.16, 4.92, 0.19], [1.39, 3.67, 1.9], [1.93, 2.5, 4.24], [4.7, 4.4, 0.03], [8.88, 7.76, 0.13], [8.64, 8.98, 3.68], [6.8, 2.96, 1.77], [4.72, 0.01, 0.62], [2.08, 5.32, 3.82], [4.21, 2.01, 8.84], [3.84, 10.09, 3.06], [7.22, 5.61, 7.43], [0.66, 4.98, 6.09], [5.03, 3.14, 6.53], [3.14, 7.88, 4.47], [8.33, 0.56, 6.08], [3.97, 7.14, 9.31], [6.22, 6.43, 9.82], [8.69, 9.8, 8.53], [6.13, 0.9, 7.57], [1.39, 8.78, 2.15], [6.12, 5.7, 1.78], [1.41, 10.19, 4.56], [6.4, 4.46, 4.25], [6.59, 3.53, 9.12], [7.67, 3.45, 6.53], [6.2, 1.82, 4.45], [9.54, 5.52, 8.08], [6.15, 9.79, 5.45], [0.49, 7.32, 4.14], [5.9, 8.08, 3.55], [2.2, 2.36, 10.31], [9.51, 2.89, 8.02], [8.76, 1.4, 3.4], [0.61, 4.5, 9.98], [2.76, 4.4, 8.77], [9.77, 4.14, 3.4], [1.25, 10.08, 7.0], [8.62, 6.12, 5.05], [1.78, 2.31, 7.43], [6.69, 0.23, 2.54], [3.38, 10.1, 8.73], [0.75, 0.64, 9.47], [8.46, 6.51, 2.32], [1.03, 1.07, 2.24], [7.07, 0.85, 10.29], [2.95, 5.61, 1.15], [2.21, 7.34, 7.0], [4.11, 7.7, 1.65], [1.24, 8.34, 9.26], [7.39, 7.95, 7.0]], "Ti": [[4.53, 3.83, 8.58], [0.25, 5.48, 4.47], [7.92, 1.36, 1.49], [7.29, 9.81, 7.22], [5.14, 0.4, 9.3], [0.22, 9.51, 8.41], [8.13, 4.2, 8.38], [0.06, 2.31, 3.44], [2.9, 8.23, 8.39], [6.13, 4.56, 6.14], [1.77, 1.36, 5.76], [8.82, 6.71, 6.77], [7.77, 9.33, 10.24], [5.28, 1.34, 5.94], [4.84, 8.16, 5.15], [5.11, 9.28, 2.07], [7.6, 0.03, 4.15]]}}, "density": {"method": "The volume that VASP's r²SCAN+rVV10 gave after the learned potential's quench.", "known_error": "It was 4% from the measured density (root mean square) in 45 oxide glasses and dense films.", "g_per_cm3": 5.02}, "thermal_conductivity": {"method": "Calculated by the harmonic theory of Allen and Feldman, in r²SCAN+rVV10 without spin, by our plane-wave PAW DFT code. That relaxed the cell's atoms again at its volume, to 0.003 eV/Å, and found its force constants by perturbation theory, at 500 eV and Γ. They were interpolated to 4×4×4 wavevectors, with the long-ranged forces of the Born charges. A mode's diffusivity sums its couplings to the others by the heat flux, and we gave that sum's delta function a Gaussian's standard deviation of 1.4 meV, which is four spacings of the lower half of the modes. The modes have Bose–Einstein statistics, and the structure is frozen at every temperature. Anharmonicity, the long free paths of sound waves, any electrons' heat and a film's interfaces are left out.", "known_error": "It usually reads low, and it failed its check on films. For about 55 bulk oxide glasses at room temperature, it gave a median 0.8 of the measured value, and 0.65 to 1.1 for eight in ten. About a quarter of those were measured as diffusivities, which we multiplied by our own heat capacities. For 19 oxide and nitride films the median was 0.8 too, but that range was 0.5 to 1.6, and it predicted the changes between one laboratory's films no better than assuming none. In–Zn and In–Ga–Zn oxides read 0.45 to 0.75, and no oxide of Hf or Zr could be checked. Other temperatures are nearly unchecked, and the cold values can be much lower still, as Si₃N₄'s was at 100 K.", "at_300_k_w_per_m_k": 1.03, "along_x_y_and_z_at_300_k_w_per_m_k": [1.05, 0.979, 1.06], "by_temperature_w_per_m_k": {"100 K": 0.413, "150 K": 0.633, "200 K": 0.805, "250 K": 0.934, "300 K": 1.03, "400 K": 1.15, "500 K": 1.22, "600 K": 1.26}}, "dielectric_response": {"method": "Perturbation theory in r²SCAN+rVV10 by our DFT code, on a shifted 2×2×2 mesh, with the ions' part from the harmonic modes at Γ. One soft mode can dominate that part in a cell.", "known_error": "These weren't themselves checked against measurements. In 356 oxide cells both constants were a median 2% above those of a method in VASP, whose static constant erred by about 25% against measured oxides. That one was 1.6 to 1.8 times too high for five of nine films with much La or Zr, and only 0.4 to 0.6 of the four highest measured constants, those of Nb₂O₅, SrTa₂O₆, LaLuO₃ and a bismuth borate.", "electronic_dielectric_constant": 4.49, "static_dielectric_constant": 19.9, "mean_born_charges_e": {"Al": 3.16, "Hf": 5.12, "O": -2.39, "Ti": 4.87}}, "run_times": ["r²SCAN+rVV10 relaxation, perturbation theory with a field and Allen–Feldman sums in our DFT code (97 atoms): 588 s on 16 vCPUs (AMD EPYC)."]}